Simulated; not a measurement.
{"formula": "ZrO2", "space_group": "Pca2_1", "property": "doping limits", "method": {"name": "r²SCAN supercells of the charged native defects, at one k-point, corrected for their size, and set against HSE06's band edges, with the energies of some that come near setting a limit from a larger supercell of 192 atoms", "program": "VASP 6.6.1, with our DFT code for the band edges and the permittivity, and pydefect 0.10.1 for the correction", "known_error": "Where two crystals' limits differed by 0.75 eV or more, the one with the lower value had reached the higher measured carrier density in 26 of 26 p-type pairs, mostly against three oxides, and 36 of 47 n-type ones, and in wide gaps the limits can be too hopeful by 0.7 eV or more."}, "notes": ["The limits are from vacancies of Zr and O; interstitial Zr and O; the antisites O on Zr and Zr on O. Net charges are in brackets, with any spin. With its electrons paired, each is taken at its usual charges, or, if it has none, at growing charges of both signs, up to one that is too great for it, and beyond 4 only as far as its ions' full charges lead. Unpaired electrons are tried where one of those states has a level for them. A listed state needn't be the defect's stable one anywhere in the gap, and at a high charge may include carriers that the host traps beside it. The supercell has 96 atoms, and its images lie 10.6 Å apart. There, at one mean-value k-point, away from Γ, VASP relaxed 60 defect structures with PBEsol, and then, with r²SCAN, each defect's best at each charge that it held. A relaxation stops, often at its first step in the second functional, once it is predicted to gain under 4 meV more in the first or 8 meV in the second, and that gain is counted. One that runs out of steps may have up to 50 meV left. The size correction (after Kumagai and Oba) uses a static permittivity of 22 to 28 by axis.", "A limit is the Fermi level at which the first of these native defects costs nothing, and says nothing of whether a dopant dissolves or is shallow.", "Aligned by the mean electrostatic potential, HSE06's valence-band top lies 0.73 eV below r²SCAN's, and its conduction-band bottom 0.38 eV above r²SCAN's, whose gap is 4.39 eV with the supercell's settings. HSE06 can make a gap this wide too narrow, and both limits too hopeful. In our tests the limits were up to 0.7 eV too hopeful in main-group oxides and nitrides, and the gaps fell shortest in salts, while those of titanates and a tantalate were about right. The chemical potentials are bounded by the crystal's competing phases, calculated in our DFT code with r²SCAN at 0 K, and by O₂ at 1000 K and 1 bar, with free energies from CODATA and the NIST-JANAF tables. Any lower form of its own formula is ignored.", "The remaining notes are on the crystal's structure and ground state.", "The gap in r²SCAN is typically 20 to 30% too narrow, by our tests."], "values": {"host_band_gap_eV": 5.5, "p_type_limit_above_valence_band_eV": 1.11, "n_type_limit_below_conduction_band_eV": 0.01, "growth_for_these_limits": "the best for each doping", "are_only_lower_bounds": true}, "structure": {"cell": {"a": 5.287, "b": 5.073, "c": 5.098}, "sites": [["Zr", "4a", 0.0306, 0.2336, 0], ["O", "4a", 0.1342, 0.4323, 0.3582], ["O", "4a", 0.2294, 0.9637, 0.7512]], "relaxed_in": "r²SCAN", "starting_structure": "a calculated one from the Materials Project"}, "ground_state": {"method": "r²SCAN", "program": "our DFT code", "energy_above_hull_meV_per_atom": 17, "magnetic_order": "none"}, "notes_on_the_results": {"notes": ["With r²SCAN, VASP also relaxed the defects that come within 0.2 eV of setting a limit in a larger supercell, of 192 atoms whose images lie 14.4 Å apart, and corrected them likewise. That changed their energies by −0.03 eV for the O vacancy (2+), +0.02 eV for interstitial O (3−, spin 1/2), +0.10 eV for the Zr vacancy (4−), −0.02 eV for interstitial O (2−) and +0.17 eV for O on Zr (7−, spin 1/2). The results include those changes, while the structures and the other defects' energies are the first cell's. The first cell alone gave a p-type limit of 1.09 eV and an n-type limit of 0.02 eV. In our tests, doubling the cell once more moved such defects' pinning levels by 0.03 eV on average, either way, and by 0.16 at most.", "p-type limit: 1.11 eV, counted from the valence-band top into the gap. With the Fermi level there, the O vacancy (2+) costs nothing. This is in the growth that favours p-type doping most, with chemical potentials, counted from the elements at 0 K, of −8.98 eV for Zr and −1.10 eV for O, in equilibrium with O₂ gas at 1000 K and 1 bar.", "In that growth, with the Fermi level at the valence-band top, the formation energies, in the order in which the donors would pin it, are −2.21 eV for the O vacancy (2+), −3.66 eV for Zr on O (6+), −1.29 eV for interstitial Zr (4+), −0.35 eV for Zr on O (5+, spin 1/2), 3.06 eV for Zr on O (4+, spin 1), 2.51 eV for interstitial Zr (3+, spin 1/2), 1.39 eV for the O vacancy (+, spin 1/2), 6.31 eV for Zr on O (3+, spin 1/2), 9.77 eV for Zr on O (2+), 7.01 eV for O on Zr (+, spin 3/2) and 13.57 eV for Zr on O (+, spin 1/2). Around the O vacancy (2+), its 3 nearest Zr (at first 2.04 to 2.16 Å away) move about 0.25 Å outwards.", "n-type limit: 0.01 eV, counted from the conduction-band bottom into the gap. With the Fermi level there, interstitial O (3−, spin 1/2) costs nothing. By HSE06's edges that is too near the edge to tell whether n-type doping is hindered. This is in the growth that favours n-type doping most, with chemical potentials, counted from the elements at 0 K, of −0.45 eV for Zr and −5.37 eV for O, in equilibrium with solid ZrO (structure by analogy). The limit depends on how stable solid ZrO really is, for which only a predicted structure was used.", "In that growth, with the Fermi level at the conduction-band bottom, the formation energies, in the order in which the acceptors would pin it, are −0.04 eV for interstitial O (3−, spin 1/2), 0.05 eV for the Zr vacancy (4−), 0.25 eV for interstitial O (2−), 1.26 eV for O on Zr (6−), 1.47 eV for O on Zr (7−, spin 1/2), 4.40 eV for O on Zr (5−, spin 1/2), 4.88 eV for Zr on O (4−), 3.81 eV for the Zr vacancy (3−, spin 1/2), 4.22 eV for Zr on O (3−, spin 1/2), 6.55 eV for O on Zr (4−), 4.55 eV for Zr on O (2−), 9.59 eV for O on Zr (3−, spin 1/2), 4.01 eV for interstitial O (−, spin 1/2), 4.82 eV for Zr on O (−, spin 1/2), 12.62 eV for O on Zr (2−) and 16.42 eV for O on Zr (−, spin 1/2). Where a defect costs more at a greater charge, by these energies it never takes that charge with the Fermi level in the gap. Interstitial O (3−, spin 1/2) has 3 Zr at 2.07 to 2.13 Å and 4 O at 2.33 to 2.46 Å, and one O atom has moved 0.9 Å away from it.", "O on Zr (2+) is left out, since it doesn't hold that charge here, and takes electrons from the valence band or from distant atoms. Whether a defect holds a charge was tested only in PBEsol or r²SCAN, so a state that is left out might be held with the Fermi level between r²SCAN's band edge and HSE06's. A hole or an electron in a wide orbital that is made of a band's own states is taken to move with that band's edge from r²SCAN to HSE06. The formation energies above include that change, which is 0.75 eV for Zr on O (4−).", "A self-trapped electron in the perfect crystal, which isn't counted here, costs nothing with the Fermi level perhaps 0.28 eV below the conduction-band bottom, so by this method it pins the Fermi level there first.", "The remaining notes are on the crystal's structure and ground state.", "The crystal lies 17 meV per atom above another structure of this formula, a measured one (COD 2300296) in space group P2_1/c."]}, "run_times": {"this_property": ["Our DFT code, r²SCAN single point (12 atoms, 72 k-points): 4 s on 4 vCPUs (AMD EPYC).", "Our DFT code, HSE06 single point with band energies (12 atoms, 36 k-points, bands at 8 k-points): 55 s on 16 vCPUs (Intel Xeon).", "Our DFT code, r²SCAN single point with band energies (12 atoms, 128 k-points, bands at 4 k-points): 6 s on 4 vCPUs (AMD EPYC).", "Our DFT code, r²SCAN DFPT Γ-point phonons, permittivity and Born charges with their ground state (12 atoms, 72 k-points, further k-points of its own for the field's response): 13 s on 16 vCPUs (AMD EPYC).", "pydefect, finite-size charge corrections, 94 runs: 2 to 3 s each on 4 vCPUs, summing to 3.9 min.", "Its runs, timed or not, include those on the perfect crystal, and any on an element, but not those behind its hull of competing phases."]}}